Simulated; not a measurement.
{"material": "amorphous Si₂₃Ge₁₄Se₆₃", "nominal_atomic_percent": {"Ge": 14.0, "Se": 63.0, "Si": 23.0}, "how_its_cells_were_made": "A learned potential (a NEP) cooled 6 melts of about 100 atoms (starting temperature 1200 K) at 0.7 K/ps, under 0.3 GPa, and another, PET-MAD, annealed them. VASP, in r²SCAN+rVV10 without spin, then relaxed each glass's atoms and volume at 0 K. The melts were cooled under a load, which was chosen to bring six trial glasses near their measured densities. So fast a quench leaves more disorder than a real glass has, and the composition may really crystallise or unmix.", "cell": "Number 2 of 6. One cell's values scatter about the glass's.", "atoms_in_the_cell": {"Ge": 14, "Se": 63, "Si": 23}, "structure": {"method": "A learned potential's quench, last relaxed in r²SCAN+rVV10 by our DFT code.", "cubic_cell_side_angstrom": 14.463, "positions_angstrom": {"Ge": [[10.63, 11.68, 6.54], [4.78, 6.23, 12.97], [13.82, 4.94, 5.78], [2.49, 8.25, 2.77], [12.91, 3.14, 9.41], [7.68, 8.5, 12.69], [1.0, 9.39, 6.0], [8.87, 14.46, 6.94], [3.57, 3.95, 6.4], [1.99, 3.88, 10.8], [5.7, 9.68, 7.05], [1.32, 4.63, 7.41], [4.94, 10.51, 10.98], [8.16, 8.61, 6.4]], "Se": [[3.13, 2.18, 4.9], [6.35, 0.61, 2.27], [6.72, 1.01, 9.97], [12.51, 2.35, 0.16], [11.74, 12.56, 11.42], [5.18, 3.53, 8.07], [0.79, 11.33, 12.9], [10.55, 3.34, 3.15], [2.9, 9.35, 10.54], [14.41, 4.13, 3.55], [12.6, 6.76, 4.79], [9.92, 7.03, 1.07], [9.1, 12.9, 8.78], [2.71, 4.68, 13.29], [9.39, 10.64, 1.73], [4.58, 7.57, 7.66], [8.7, 2.56, 0.1], [3.61, 0.16, 8.25], [10.36, 13.84, 5.28], [6.62, 0.23, 6.22], [1.73, 7.27, 5.15], [4.69, 5.26, 4.77], [0.78, 13.94, 6.24], [1.59, 8.31, 13.88], [12.36, 3.12, 6.23], [2.66, 10.68, 7.07], [3.93, 12.66, 11.31], [7.16, 7.55, 10.55], [3.8, 13.2, 4.65], [8.71, 7.64, 4.2], [10.01, 1.33, 11.17], [9.77, 9.68, 12.66], [0.24, 0.47, 11.63], [4.21, 1.23, 13.57], [8.4, 10.96, 5.38], [2.78, 5.89, 2.05], [13.67, 9.19, 7.53], [12.58, 14.41, 8.56], [13.75, 5.82, 0.29], [13.15, 7.89, 11.46], [10.28, 8.37, 7.69], [7.23, 13.49, 13.74], [0.61, 11.99, 9.33], [8.52, 4.5, 9.31], [6.22, 5.95, 0.69], [10.12, 14.23, 1.67], [12.69, 9.48, 0.39], [13.62, 13.26, 0.59], [0.77, 2.59, 8.43], [5.89, 10.03, 13.11], [4.74, 8.77, 3.92], [14.02, 4.11, 11.62], [9.25, 5.36, 12.67], [6.42, 10.7, 9.19], [9.61, 2.1, 7.55], [11.73, 10.04, 4.47], [0.65, 10.85, 4.15], [5.68, 4.26, 11.73], [1.62, 6.13, 9.41], [3.68, 12.78, 0.99], [12.47, 5.57, 8.71], [13.09, 0.61, 3.52], [1.48, 1.71, 1.27]], "Si": [[2.5, 0.05, 0.04], [8.61, 2.25, 9.58], [13.6, 13.38, 10.34], [13.82, 7.83, 13.68], [12.61, 2.79, 3.99], [2.06, 11.41, 11.01], [10.41, 9.11, 0.3], [9.53, 9.69, 3.82], [5.37, 14.2, 0.4], [4.09, 7.32, 5.48], [2.9, 0.29, 6.1], [13.8, 0.91, 1.38], [5.59, 1.28, 8.0], [7.55, 5.36, 11.17], [11.97, 8.44, 6.18], [1.57, 6.15, 0.18], [13.89, 6.01, 10.36], [8.09, 6.63, 14.18], [10.77, 14.01, 9.93], [8.13, 0.46, 0.83], [0.7, 13.54, 13.39], [10.55, 1.99, 1.3], [1.97, 12.17, 5.46]]}}, "density": {"method": "The volume that VASP's r²SCAN+rVV10 gave after the learned potential's quench.", "known_error": "It was about 4% under the measured density in 32 chalcogenide glasses and films.", "g_per_cm3": 3.64}, "thermal_conductivity": {"method": "Calculated by the harmonic theory of Allen and Feldman, in r²SCAN+rVV10 without spin, by our plane-wave PAW DFT code. That relaxed the cell's atoms again at its volume, to 0.003 eV/Å, and found its force constants by perturbation theory, at 300 eV and Γ. They were interpolated to 4×4×4 wavevectors, with the long-ranged forces of the Born charges. A mode's diffusivity sums its couplings to the others by the heat flux, and we gave that sum's delta function a Gaussian's standard deviation of 0.48 meV, which is four spacings of the lower half of the modes. The modes have Bose–Einstein statistics, and the structure is frozen at every temperature. Anharmonicity, the long free paths of sound waves, any electrons' heat and a film's interfaces are left out.", "known_error": "It usually reads low, and it failed its check on changes. For about 35 chalcogenide glasses and films at room temperature, it gave a median of about 0.75 of the measured value, and 0.6 to 1.15 for eight in ten. Most bulk selenides read about 0.7, as did Ge₂Sb₂Te₅, the best-measured film, while one laboratory's films and two Te-rich glasses mostly read high. It followed the changes among bulk Ge–Ga–Se glasses, but among like tellurides it did worse than assuming none. Other temperatures are unchecked, and many such glasses soften or crystallise below 600 K.", "cautions": ["Some of these results are doubtful; see the notes after them."], "at_300_k_w_per_m_k": 0.177, "along_x_y_and_z_at_300_k_w_per_m_k": [0.229, 0.15, 0.152], "by_temperature_w_per_m_k": {"100 K": 0.149, "150 K": 0.163, "200 K": 0.17, "250 K": 0.174, "300 K": 0.177, "400 K": 0.18, "500 K": 0.182, "600 K": 0.183}, "notes_on_the_results": {"cautions": ["In this cell, some interpolated modes away from Γ are imaginary, and are left out."]}}, "dielectric_response": {"method": "Perturbation theory in r²SCAN+rVV10 by our DFT code, on one shifted k-point, with the ions' part from the harmonic modes at Γ. One soft mode can dominate that part in a cell.", "known_error": "These weren't checked against measurements, and defect levels in a quenched cell's gap can inflate them. In 99 chalcogenide cells the electronic constant was a median 6% above that of a method in VASP, and the static one 9%.", "electronic_dielectric_constant": 5.42, "static_dielectric_constant": 9.01, "mean_born_charges_e": {"Ge": 2.09, "Se": -1.29, "Si": 2.25}}, "run_times": ["r²SCAN+rVV10 relaxation, perturbation theory with a field and Allen–Feldman sums in our DFT code (100 atoms): 969 s on 16 vCPUs (AMD EPYC)."]}